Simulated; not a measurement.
{"formula": "Y2FeAgC", "space_group": "P4/mmm", "property": "magnetic moments under pressure", "method": {"name": "r²SCAN, from cells of slightly less and more volume with the shape and atoms relaxed, at 0 K", "program": "dft", "known_error": "In our tests of r²SCAN on three strongly magnetic metals, the net moment's fall with pressure was within 12% of the measured one in two of them, but three times too small in YFe₂, and in 29 crystals whose d ln m/d ln V was 1 or more, another meta-GGA found no magnetic order in half, and typically differed by a factor of two in the rest."}, "notes": ["The remaining notes are on the crystal's structure and ground state.", "r²SCAN can give a metal moments that are too large, or that the real one lacks, and can choose the wrong order."], "structure": {"cell": {"a": 5.007, "c": 3.743}, "sites": [["Y", "2e", 0, 0.5, 0.5], ["Fe", "1a", 0, 0, 0], ["Ag", "1c", 0.5, 0.5, 0], ["C", "1b", 0, 0, 0.5]], "relaxed_in": "r²SCAN", "starting_structure": "a calculated one from the Open Quantum Materials Database"}, "values": {"log_moment_slope_with_log_volume": 1.13, "hydrostatic_bulk_modulus_GPa": 98.2}, "ground_state": {"method": "r²SCAN", "program": "dft", "energy_above_hull_meV_per_atom": 0, "magnetic_order": "antiferromagnetic"}, "notes_on_the_results": {"notes": ["With 2% less and more volume (steps of 0.02 in ln V), and the shape and atoms relaxed, in the same magnetic order, the pressure changes by +2.04 and −1.88 GPa, which is a bulk modulus of 98.2 GPa. Each 1% of volume changes a by 0.36% and c by 0.27%.", "The integral of the spin density's size, which is 0.59 μB per atom, changes by −2.29% when squeezed and by +2.24% when stretched, so d ln m/d ln V is 1.13."]}, "run_times": {"this_property": ["r²SCAN relaxation in a fixed cell, 5 runs (10 atoms, 490 k-points, spin-polarised, 1 step): 13 to 24 s each on 16 vCPUs, summing to 82 s."]}}